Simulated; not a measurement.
{"fragment": "COOH", "formula": "CHO2", "covered_by": "acac*, 3 in the cell, or 1.9 a nm²", "abbreviations": {"acac": "acetylacetonate, C5H7O2"}, "face": "Ir(111)", "about": "Part of a network of reactions for the thermal atomic layer deposition of Ir on itself. The slab was cut from the crystal at rev-vdW-DF2's lattice (a = 3.859 Å), and is 11.1 Å thick, with its lowest 67% of atoms held. In rev-vdW-DF2's tests of this slab with Cl, CO and an adatom, a finer k-mesh than the energies' moved an energy of adsorption by up to 0.02 eV (1.0%), a wider cell (where the site was the same) by 0.05 eV (2.3%), and more held layers by 0.06 eV (2.9%), where the percentages are of those energies' mean size.", "method": "Plane-wave PAW DFT in our DFT code. rev-vdW-DF2 made the structures and vibrations, from starts that learned potentials proposed, and r²SCAN+rVV10, optB88-vdW and RPBE are single points on those structures. optB88-vdW is close kin to rev-vdW-DF2, so their agreement shows little. RPBE has no dispersion, so it binds large fragments too weakly, to the slab and to each other. A star marks what is adsorbed. Energies are electronic, with no zero-point energy unless they say so. PET-MAD ran with D3 dispersion. The slab is Ir150, with its lowest 100 atoms held, in a cell of 1.61 nm² by 30 Å, with a dipole correction. Its k-mesh is 2×2 shifted for structures and 3×3 shifted for energies, which are extrapolated from a Gaussian smearing of 0.2 eV. Each energy had a search for lower electronic states. rev-vdW-DF2's also tested for a magnet, and the other methods have spin only where it found one. In a bond or a structure the slab's atoms are marked (s) and the layer's (l), and z is from the slab's highest atom under the layer alone. Atoms count as bonded within 1.22 times the sum of their covalent radii plus 0.1 Å, and hollows of different stacking aren't told apart. Wavenumbers are with the slab held still, so by the reduced mass the stretch of a bond to one of its atoms is too low, by up to about half where that atom is much the lighter. The layer is held still too, so the stretch of a heavy atom's bond to one of its light atoms can be several times too low. The layer's copies are spectators, and whatever the equation names is added to them. Every structure has that same count, which stay whole on the slab but are arranged anew, and its energy is taken against the layer alone, as its own search arranged it, which needn't be the lowest way. What is added can squeeze the spectators into the rest of a small cell, which can cost more than on a wide face at this coverage. Only a metal atom that is added, bare or in a complex, may bond to spectators, and not if one of its ligands is their like. Any other bond to one counts as another species, and so as another step. Whether such a layer would form, or last at a process's temperature, isn't tested here.", "the_layer_alone_in_rev-vdW-DF2": {"copies_by_their_bonds": {"C to 1 Ir (×2); O to 1 Ir (×2)": 3}}, "known_errors": ["Against 9 binding energies of H, O and small molecules on Ru, Rh and Ir, derived from measurements, the mean absolute error was 0.33 eV (29% of the mean size) in rev-vdW-DF2, 0.49 (43%) in r²SCAN+rVV10, 0.33 (29%) in optB88-vdW and 0.29 (25%) in RPBE. In rev-vdW-DF2, all of them were too strong. RPBE's error is mostly that of NH₃ and two alkanes, which it binds too weakly or not at all. In rev-vdW-DF2, 7 differences between them of over 0.2 eV (0.61 on average) were 25% off, and 100% had the right sign. So rev-vdW-DF2 missed our pass mark (0.2 eV and 25%, with differences under 50% off and 85% right in sign). Trends between faces are barely tested. No measured case had a halogen, a precursor or a large ligand, or was on Mo or a compound.", "That check is of clean faces. Among spectators only two values were checked, water's binding among O on Ru and CO's barrier to burning among O on Rh (with 0.44 of a layer, against the measured 0.5), and the mean absolute error was 0.18 eV (20% of the mean size) in rev-vdW-DF2, 0.33 (37%) in r²SCAN+rVV10, 0.18 (21%) in optB88-vdW and 0.27 (30%) in RPBE. These are too few for a pass.", "A lower arrangement may exist. A fragment that is no step's reactant has seldom had such a start.", "Of 161 random states and tops on covered faces, a search twice as long from another seed found one lower by over 0.1 eV for 29 (18%), by 1.12 eV at most, and only a higher one for 25. It found one for 1 of the 2 that had none.", "In 14 random cases with no spin in the narrower cells, VASP's r²SCAN+rVV10 gave the saddles' heights over their two ends within 0.008 eV of this program's on average (1.0% of their mean size), and 0.04 eV at worst."], "search": "The learned potential PET-MAD relaxed 73 starts, and then 32 changes to the lowest. Some were set aside, as a spectator broke up (4 starts); it bonded to a spectator (3 starts). Another learned potential relaxed the lowest again. DFT relaxed 4 of the proposed structures.", "reaction": "2 H2O(g) + CH4(g) → COOH* + 3.5 H2(g)", "its_energy_eV": {"covered": {"rev-vdW-DF2": 0.81, "r²SCAN+rVV10": 0.86, "optB88-vdW": 0.74, "RPBE": 1.79, "range": "1.05 eV, 100% of their mean size (0.12 eV without RPBE)", "signs": "agree"}, "clean": {"rev-vdW-DF2": 1.02, "r²SCAN+rVV10": 1.05, "optB88-vdW": 0.98, "RPBE": 1.9}}, "rise_from_the_clean_face_eV": {"rev-vdW-DF2": -0.22, "r²SCAN+rVV10": -0.19, "optB88-vdW": -0.24, "RPBE": -0.11, "range": "0.13 eV, 68% of their mean size (0.05 eV without RPBE)", "signs": "agree"}, "in_rev-vdW-DF2": {"bonded": "O to 1 Ir; C to 1 Ir", "bonded_on_the_clean_face": "O to 1 Ir; C to 1 Ir", "bonds_to_the_slab_Å": {"O1–Ir(s)": [2.23], "C2–Ir(s)": [1.99]}, "own_bonds_Å": {"O1–C2": 1.27, "C2–O3": 1.32, "O3–H4": 1.0}, "bader_charge_e": -0.26, "bader_charges_e": {"O1": -1.06, "C2": 1.3, "O3": -1.12, "H4": 0.62}, "work_function_eV": {"the_layer_alone": 4.07, "with_it": 4.19}, "wavenumbers_cm-1": "88 151 189 321 377 543 715 822 1176 1295 1446 3129", "to_the_nearest_spectators_Å": ["H4–O(l) 1.82", "O1–H(l) 2.26", "C2–H(l) 4.44"], "structure_Å": "O1 0.00 0.00 2.04; C2 -0.59 -1.11 1.84; O3 -0.83 -1.87 2.89; H4 -1.23 -2.74 2.59; Ir(s) 0.32 0.73 -0.05; Ir(s) -1.03 -1.58 -0.04; O(l) -1.95 -4.27 1.91; H(l) -0.92 1.83 3.00; H(l) -3.96 1.56 2.92"}, "notes": ["Some of the clean face's values are from a cell of another width."], "run_times": ["a search for a fragment's layers with the learned potential PET-MAD (276 atoms): 7,503 s on 16 vCPUs (AMD EPYC).", "anneals by molecular dynamics, and relaxations with a learned potential, and not DFT (192 atoms): 112 s on one shared H100.", "relaxations with a learned potential, and not DFT, 2 runs (192 to 196 atoms): 2 to 3 s each on one shared H100.", "rev-vdW-DF2 relaxation of a slab in our DFT code, 8 runs (192 to 196 atoms): 478 to 1,088 s each on 16 vCPUs (AMD EPYC, Intel Xeon).", "a run of our DFT code that needed more memory, 3 runs (192 to 196 atoms): 279 to 406 s each on 16 vCPUs (AMD EPYC).", "rev-vdW-DF2 single point on a slab in our DFT code, with a search for lower electronic states, 3 runs (192 to 196 atoms): 755 to 2,425 s each on 32 vCPUs (AMD EPYC, Intel Xeon).", "a search for a fragment's poses with the learned potential PET-MAD (154 atoms): 1,000 s on 16 vCPUs (AMD EPYC).", "a search for a fragment's poses among spectators with the learned potential PET-MAD (196 atoms): 1,580 s on 16 vCPUs (Intel Xeon).", "r²SCAN+rVV10 single point on a slab in our DFT code, with a search for lower electronic states, 2 runs (192 to 196 atoms): 957 to 1,480 s each on 16 vCPUs (AMD EPYC, Intel Xeon).", "optB88-vdW single point on a slab in our DFT code, with a search for lower electronic states, 2 runs (192 to 196 atoms): 366 to 771 s each on 16 vCPUs (AMD EPYC, Intel Xeon).", "RPBE single point on a slab in our DFT code, with a search for lower electronic states, 2 runs (192 to 196 atoms): 240 to 283 s each on 16 vCPUs (AMD EPYC).", "rev-vdW-DF2 single point on a slab in our DFT code, with a search for lower electronic states (192 atoms): 160 s on 16 vCPUs (AMD EPYC).", "rev-vdW-DF2 force constants of an adsorbate by finite differences in our DFT code (196 atoms): 1,504 s on 16 vCPUs (AMD EPYC)."]}